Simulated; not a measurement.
{"step": "cyclo[C(O)CH2CH2CHCHCH2CH2CH]* + O* → cyclo[C(O)CH2CH2CCHCH2CH2CH]* + OH*", "face": "Pt(111)", "about": "Part of a network of reactions for the thermal atomic layer deposition of Pt on itself. The slab was cut from the crystal at rev-vdW-DF2's lattice (a = 3.954 Å), and is 6.8 Å thick, with its lowest 50% of atoms held. In rev-vdW-DF2's tests of this slab with Cl, CO and an adatom, a finer k-mesh than the energies' moved an energy of adsorption by up to 0.02 eV (1.5%), a wider cell (where the site was the same) by 0.03 eV (1.7%), and more held layers by 0.04 eV (2.7%), where the percentages are of those energies' mean size.", "method": "Plane-wave PAW DFT in our DFT code. rev-vdW-DF2 made the structures and vibrations, from starts that learned potentials proposed, and r²SCAN+rVV10, optB88-vdW and RPBE are single points on those structures. optB88-vdW is close kin to rev-vdW-DF2, so their agreement shows little, and RPBE has no dispersion, so it binds large fragments too weakly. A star marks what is adsorbed. Each fragment is alone in its cell on a clean face, where a film that grows is crowded and rough. Energies are electronic, with no zero-point energy unless they say so. The slab is Pt100, with its lowest 50 atoms held, in a cell of 1.69 nm² by 25 Å, with a dipole correction. Its k-mesh is 2×2 shifted for structures and 2×2 shifted for energies, which are extrapolated from a Gaussian smearing of 0.2 eV. Each energy had a search for lower electronic states. rev-vdW-DF2's also tested for a magnet, and the other methods have spin only where it found one. Wavenumbers are with the slab held still, so by the reduced mass the stretch of a bond to one of its atoms is too low, by up to about half where that atom is much the lighter. Reactants and products are each at their lowest found, and apart, from runs that aren't among those timed here. Atoms count as bonded within 1.22 times the sum of their covalent radii plus 0.1 Å, and hollows of different stacking aren't told apart.", "search": "The learned potential PET-MAD began 18 scans and 40 guesses with the bonds half made, and refined the lowest, which it also tried at 24 other places. Another learned potential climbed from 32 copies of the lowest tops. DFT tried 3 of the lowest paths, and a lower one may exist. Moves between sites and conformers are taken to be faster than the step. One calculator jumped between all these structures, which is the likely cause of any warning on its trajectory's energy.", "known_errors": ["Against 15 barriers of small molecules on Ru, Rh, Ir and NiAl, derived from measurements (three are those of functionals that match molecular beams, one of them RPBE), the mean absolute error was 0.41 eV (46% of the mean size) in rev-vdW-DF2, 0.50 (55%) in r²SCAN+rVV10, 0.35 (39%) in optB88-vdW and 0.16 (18%) in RPBE. On average rev-vdW-DF2 put the 7 from the gas 0.56 eV (77%) too low, the 5 splittings on the surface 0.29 eV (31%) too low and the 3 recombinations 0.28 eV (22%) too high. In rev-vdW-DF2, 29 differences between them of over 0.2 eV (0.87 on average) were 58% off, and 86% had the right sign. So rev-vdW-DF2 missed our pass mark (0.2 eV and 25%, with differences under 50% off and 85% right in sign). RPBE met it. Trends between faces are barely tested. No measured case had a halogen, a precursor or a large ligand, or was on Mo or a silicide.", "A random 162 steps were searched again on PET-MAD alone, about three times as hard and from another seed. In rev-vdW-DF2 its top was over 0.1 eV lower (about 14% of a typical barrier) in 24, and that much higher in 11. Only 10 of the lower ones were converged saddles that lead to the products, and those were at most 0.5 eV lower.", "As a test of the program alone, VASP made r²SCAN+rVV10 single points on the same structures for 1099 steps of smaller fragments without spin. Its barriers differed from our DFT code's by a mean 0.004 eV (0.6% of their mean size), and by at most 0.03."], "outcome": "The top is a saddle that was converged on DFT's forces, with a negative curvature along its mode. DFT relaxations from its two sides gave the structures before and after it. Those could stop at 0.05 eV/Å, so either may be a shelf and no true minimum.", "top_above_the_reactants_eV": {"rev-vdW-DF2": 1.1, "r²SCAN+rVV10": 1.26, "optB88-vdW": 1.16, "RPBE": 1.18, "range": "0.16 eV, 14% of their mean size (0.16 eV without RPBE)"}, "reaction_energy_eV": {"rev-vdW-DF2": -0.01, "r²SCAN+rVV10": 0.01, "optB88-vdW": 0.06, "RPBE": 0.05, "range": "0.07 eV, of values near zero (0.07 eV without RPBE)", "signs": "too near zero to tell"}, "rates": {"about": "By transition-state theory, at kT/h over the highest in free energy of the top and the two sides, with no tunnelling, diffusion or count of equivalent paths. Where two fragments meet, a constant is per site, and is to be multiplied by both coverages. The adsorbate's atoms vibrate harmonically on a rigid slab, with imaginary modes and those under 50 cm⁻¹ raised to that, which understates the entropy of what is loosely bound.", "°C": [200, 300, 400], "forward": {"rev-vdW-DF2_zero_point_change_to_the_top_eV": -0.18, "rev-vdW-DF2_prefactor_over_the_top_at_300_°C_per_s": "1.2e+13", "log10_rate_constant_per_s": {"rev-vdW-DF2": [3.2, 5.0, 6.2], "r²SCAN+rVV10": [1.5, 3.6, 5.1], "optB88-vdW": [2.6, 4.5, 5.8], "RPBE": [2.3, 4.3, 5.7], "range": [1.7, 1.4, 1.1], "range_without_RPBE": [1.7, 1.4, 1.1]}}, "backward": {"rev-vdW-DF2_zero_point_change_to_the_top_eV": -0.14, "rev-vdW-DF2_prefactor_over_the_top_at_300_°C_per_s": "6.6e+12", "log10_rate_constant_per_s": {"rev-vdW-DF2": [2.5, 4.3, 5.6], "r²SCAN+rVV10": [1.0, 3.1, 4.6], "optB88-vdW": [2.6, 4.4, 5.7], "RPBE": [2.3, 4.1, 5.4], "range": [1.6, 1.3, 1.1], "range_without_RPBE": [1.6, 1.3, 1.1]}}}, "in_rev-vdW-DF2": {"apart": {"cyclo[C(O)CH2CH2CHCHCH2CH2CH]*": "O to 1 Pt; C to 1 Pt (×3)", "O*": "O to 3 Pt", "OH*": "O to 2 Pt", "cyclo[C(O)CH2CH2CCHCH2CH2CH]*": "O to 1 Pt; C to 1 Pt (×2); C to 2 Pt"}, "along_the_path": {"before": {"eV_against_the_top_on_the_structures_mesh": -0.54, "parting_C13–H14_Å": 1.1, "forming_H14–O21_Å": 2.39, "bonded": "O to 1 Pt; C to 1 Pt (×3); O to 3 Pt"}, "top": {"eV_against_the_top_on_the_structures_mesh": 0.0, "parting_C13–H14_Å": 1.33, "forming_H14–O21_Å": 1.29, "bonded": "O to 1 Pt; C to 1 Pt (×3); O to 2 Pt"}, "after": {"eV_against_the_top_on_the_structures_mesh": -0.86, "parting_C13–H14_Å": 2.64, "forming_H14–O21_Å": 0.98, "bonded": "O to 1 Pt; C to 1 Pt (×2); C to 2 Pt; O to 2 Pt"}}, "at_the_top": {"bonds_to_the_slab_Å": {"O1–Pt(s)": [2.26], "C3–Pt(s)": [2.12], "C11–Pt(s)": [2.14], "C13–Pt(s)": [2.03], "O21–Pt(s)": [2.04, 2.06]}, "own_bonds_Å": {"O1–C2": 1.27, "C2–C3": 1.46, "C3–C5": 1.52, "C5–C8": 1.53, "C8–C11": 1.52, "C11–C13": 1.49, "C13–H14": 1.33, "C13–C15": 1.52, "C2–C18": 1.5, "C15–C18": 1.57}, "bader_charge_e": -0.56, "bader_charges_e": {"O1": -1.04, "C2": 0.81, "C3": -0.08, "C5": 0.04, "C8": 0.05, "C11": -0.06, "C13": -0.2, "C15": 0.04, "C18": 0.03, "O21": -0.77}, "work_function_eV": {"clean": 5.94, "with_it": 4.96}, "d_band_centre_of_the_bonded_atoms_when_clean_eV": -2.17, "largest_move_of_a_slab_atom_Å": 0.25, "wavenumbers_cm-1": "1339i 89 106 133 163 188 214 239 251 284 302 331 357 388 429 481 499 521 554 626 644 659 740 782 791 842 853 893 942 960 987 997 1017 1103 1112 1137 1159 1168 1195 1201 1241 1254 1280 1284 1312 1321 1338 1347 1391 1399 1416 1435 1451 2753 2807 2880 2885 2885 2900 2949 2964 2968 3013", "structure_Å": "O1 0.00 0.00 2.22; C2 -1.20 0.16 2.59; C3 -1.98 1.31 2.14; H4 -1.26 2.16 2.03; C5 -3.19 1.83 2.91; H6 -3.54 2.72 2.35; H7 -2.82 2.23 3.88; C8 -4.40 0.93 3.19; H9 -5.27 1.59 3.34; H10 -4.26 0.39 4.15; C11 -4.78 -0.12 2.16; H12 -5.83 -0.43 2.34; C13 -3.93 -1.33 2.01; H14 -4.81 -2.31 1.83; C15 -2.90 -1.77 3.03; H16 -3.46 -2.12 3.92; H17 -2.39 -2.65 2.63; C18 -1.79 -0.80 3.58; H19 -2.21 -0.20 4.40; H20 -0.98 -1.42 3.98; O21 -5.83 -3.03 1.51; Pt(s) 0.49 0.59 0.09; Pt(s) -2.31 0.76 0.12; Pt(s) -5.13 0.60 0.18; Pt(s) -3.54 -1.68 0.04; Pt(s) -5.17 -4.31 0.06; Pt(s) -6.67 -1.86 0.03"}}, "notes": ["Whatever has over nine atoms other than H is in a wider cell than the rest. Each energy is taken against its own cell's clean slab."], "run_times": ["a search for a fragment's poses with the learned potential PET-MAD (120 atoms): 888 s on 16 vCPUs (AMD EPYC).", "a search for a step's saddles with the learned potential PET-MAD (121 atoms): 1,761 s on 16 vCPUs (AMD EPYC).", "rev-vdW-DF2 search for a saddle and its ends in our DFT code, with the learned potential PET-MAD choosing the steps (121 atoms): 2,106 s on 16 vCPUs (AMD EPYC).", "rev-vdW-DF2 relaxation of a slab in our DFT code (100 atoms): 124 s on 16 vCPUs (Intel Xeon).", "rev-vdW-DF2 single point on a slab in our DFT code, with a search for lower electronic states, 3 runs (100 to 121 atoms): 39 to 757 s each on 16 vCPUs (AMD EPYC, Intel Xeon).", "r²SCAN+rVV10 single point on a slab in our DFT code, with a search for lower electronic states, 2 runs (100 to 121 atoms): 258 to 435 s each on 16 vCPUs (AMD EPYC, Intel Xeon).", "optB88-vdW single point on a slab in our DFT code, with a search for lower electronic states, 2 runs (100 to 121 atoms): 75 to 83 s each on 16 vCPUs (AMD EPYC).", "RPBE single point on a slab in our DFT code, with a search for lower electronic states, 2 runs (100 to 121 atoms): 94 to 174 s each on 16 vCPUs (Intel Xeon).", "searches for saddles and their ends with a learned potential, and not DFT (121 atoms): 16 s on one shared H100.", "rev-vdW-DF2 force constants of an adsorbate by finite differences in our DFT code, 4 runs (121 atoms): 1,515 to 5,243 s each on 16 vCPUs (Intel Xeon)."]}